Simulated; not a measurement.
{"series": "Ions by the loss of F from FeFₙ, in the gas", "what_changes": "the number of F ligands, n", "about": "These values are gathered from the members' own records, and the series may have further members that aren't given here. A pair of members is compared in the methods that have both. The methods disagree on it if two put it in opposite orders, each by more than any stated margin, and it's otherwise too close to tell if one is within that margin. Signs are counted likewise. A percentage is null where the mean size is within the margin. Agreement between methods doesn't show that they're right.", "quantities": [{"quantity": "the threshold at 0 K of dissociative attachment, with the electron on what is lost, in eV", "methods_and_checks": ["A threshold is the least energy that an electron has to bring for the parts at rest, with no barrier or resonance calculated, and a negative one means that the step gives out energy. Single points in PySCF, in a triple-zeta basis with diffuse functions (quadruple zeta for CCSD(T)), on ωB97X-D3(BJ) structures, with a shared spin–orbit shift and, unless the value is vertical, zero-point energy. A member may never have been made. Each ion has the lowest form that any start reached. Other isomers weren't searched for, and may lie lower. Thresholds of attachment aren't checked against measurements."], "members": [{"member": "e⁻ + FeF → Fe + F⁻", "note": "The quartet of FeF lies too close to its sextet to be sure of its spin.", "ωB97M-V": 1.16, "PBE0-D3(BJ)": 1.54, "r²SCAN-D4": 1.77, "B2GP-PLYP-D3(BJ)": 1.24, "CCSD(T)": 1.36}, {"member": "e⁻ + FeF2 → FeF + F⁻", "note": "The quartet of FeF lies too close to its sextet to be sure of its spin.", "ωB97M-V": 2.48, "PBE0-D3(BJ)": 2.36, "r²SCAN-D4": 2.46, "B2GP-PLYP-D3(BJ)": 2.33, "CCSD(T)": 2.44}, {"member": "e⁻ + FeF3 → FeF2 + F⁻", "note": "ωB97M-V is 0.36 eV from CCSD(T) for this value, so the main value is unsure.", "ωB97M-V": 0.03, "PBE0-D3(BJ)": 0.22, "r²SCAN-D4": 0.65, "B2GP-PLYP-D3(BJ)": 0.01, "CCSD(T)": 0.39}], "agreement": {"margin": 0.05, "all methods": {"on_each_member's_sign": {"agree": 2, "disagree": 0, "too_close_to_tell": 1}, "on_each_pair's_order": {"agree": 3, "disagree": 0}}, "PBE0-D3(BJ) against ωB97M-V": {"on_each_member's_sign": {"agree": 2, "disagree": 0, "too_close_to_tell": 1}, "on_each_pair's_order": {"agree": 3, "disagree": 0}, "mean_difference": 0.15, "mean_absolute_difference_as_percent_of_the_mean_size": 18.8, "mean_absolute_difference_in_changes_between_members_as_percent_of_their_mean_size": 20.4}, "r²SCAN-D4 against ωB97M-V": {"on_each_member's_sign": {"agree": 2, "disagree": 0, "too_close_to_tell": 1}, "on_each_pair's_order": {"agree": 3, "disagree": 0}, "mean_difference": 0.403, "mean_absolute_difference_as_percent_of_the_mean_size": 34.1, "mean_absolute_difference_in_changes_between_members_as_percent_of_their_mean_size": 26.1}, "B2GP-PLYP-D3(BJ) against ωB97M-V": {"on_each_member's_sign": {"agree": 2, "disagree": 0, "too_close_to_tell": 1}, "on_each_pair's_order": {"agree": 3, "disagree": 0}, "mean_difference": -0.03, "mean_absolute_difference_as_percent_of_the_mean_size": 6.8, "mean_absolute_difference_in_changes_between_members_as_percent_of_their_mean_size": 9.4}, "CCSD(T) against ωB97M-V": {"on_each_member's_sign": {"agree": 2, "disagree": 0, "too_close_to_tell": 1}, "on_each_pair's_order": {"agree": 3, "disagree": 0}, "mean_difference": 0.173, "mean_absolute_difference_as_percent_of_the_mean_size": 16.3, "mean_absolute_difference_in_changes_between_members_as_percent_of_their_mean_size": 16.3}}}, {"quantity": "the threshold at 0 K of dissociative ionisation, in eV", "methods_and_checks": ["A threshold is the least energy that an electron has to bring for the parts at rest, with no barrier or resonance calculated, and a negative one means that the step gives out energy. Single points in PySCF, in a triple-zeta basis with diffuse functions (quadruple zeta for CCSD(T)), on ωB97X-D3(BJ) structures, with a shared spin–orbit shift and, unless the value is vertical, zero-point energy. A member may never have been made. Each ion has the lowest form that any start reached. Other isomers weren't searched for, and may lie lower. The check that follows covers only the members that are marked as within it. On 16 measured thresholds of dissociative ionisation (of halomethanes, three hydrides and three carbonyls), ωB97M-V is off by a mean of 0.25 eV (2.1%), which passes the limit of 3% that was set beforehand, as do its trends."], "members": [{"member": "e⁻ + FeF → Fe⁺ + F + 2 e⁻", "note": "The methods disagree on the spin of Fe⁺: the quartet is lower in ωB97M-V, by up to 0.13 eV. The relaxed Fe⁺ is taken as the sextet in every method. The quartet of FeF lies too close to its sextet to be sure of its spin.", "ωB97M-V": 12.56, "PBE0-D3(BJ)": 12.42, "r²SCAN-D4": 12.8, "B2GP-PLYP-D3(BJ)": 12.39, "CCSD(T)": 12.58}, {"member": "e⁻ + FeF2 → FeF⁺ + F + 2 e⁻", "ωB97M-V": 13.88, "PBE0-D3(BJ)": 13.84, "r²SCAN-D4": 14.05, "B2GP-PLYP-D3(BJ)": 13.91, "CCSD(T)": 14.04}, {"member": "e⁻ + FeF3 → FeF2⁺ + F + 2 e⁻", "ωB97M-V": 14.33, "PBE0-D3(BJ)": 14.19, "r²SCAN-D4": 14.32, "B2GP-PLYP-D3(BJ)": 14.33, "CCSD(T)": 14.47}], "agreement": {"margin": 0.05, "all methods": {"on_each_member's_sign": {"agree": 3, "disagree": 0}, "on_each_pair's_order": {"agree": 3, "disagree": 0}}, "PBE0-D3(BJ) against ωB97M-V": {"on_each_member's_sign": {"agree": 3, "disagree": 0}, "on_each_pair's_order": {"agree": 3, "disagree": 0}, "mean_difference": -0.107, "mean_absolute_difference_as_percent_of_the_mean_size": 0.8, "mean_absolute_difference_in_changes_between_members_as_percent_of_their_mean_size": 5.6}, "r²SCAN-D4 against ωB97M-V": {"on_each_member's_sign": {"agree": 3, "disagree": 0}, "on_each_pair's_order": {"agree": 3, "disagree": 0}, "mean_difference": 0.133, "mean_absolute_difference_as_percent_of_the_mean_size": 1.0, "mean_absolute_difference_in_changes_between_members_as_percent_of_their_mean_size": 14.1}, "B2GP-PLYP-D3(BJ) against ωB97M-V": {"on_each_member's_sign": {"agree": 3, "disagree": 0}, "on_each_pair's_order": {"agree": 3, "disagree": 0}, "mean_difference": -0.0467, "mean_absolute_difference_as_percent_of_the_mean_size": 0.5, "mean_absolute_difference_in_changes_between_members_as_percent_of_their_mean_size": 11.3}, "CCSD(T) against ωB97M-V": {"on_each_member's_sign": {"agree": 3, "disagree": 0}, "on_each_pair's_order": {"agree": 3, "disagree": 0}, "mean_difference": 0.107, "mean_absolute_difference_as_percent_of_the_mean_size": 0.8, "mean_absolute_difference_in_changes_between_members_as_percent_of_their_mean_size": 7.9}}}, {"quantity": "the threshold at 0 K of dissociative attachment, with the electron on what remains, in eV", "methods_and_checks": ["A threshold is the least energy that an electron has to bring for the parts at rest, with no barrier or resonance calculated, and a negative one means that the step gives out energy. Single points in PySCF, in a triple-zeta basis with diffuse functions (quadruple zeta for CCSD(T)), on ωB97X-D3(BJ) structures, with a shared spin–orbit shift and, unless the value is vertical, zero-point energy. A member may never have been made. Each ion has the lowest form that any start reached. Other isomers weren't searched for, and may lie lower. Thresholds of attachment aren't checked against measurements."], "members": [{"member": "e⁻ + FeF → Fe⁻ + F", "note": "ωB97M-V is 0.40 eV from CCSD(T) for this value, so the main value is unsure. The quartet of FeF lies too close to its sextet to be sure of its spin.", "ωB97M-V": 4.38, "PBE0-D3(BJ)": 4.53, "r²SCAN-D4": 4.59, "B2GP-PLYP-D3(BJ)": 4.53, "CCSD(T)": 4.78}, {"member": "e⁻ + FeF2 → FeF⁻ + F", "ωB97M-V": 4.28, "PBE0-D3(BJ)": 4.28, "r²SCAN-D4": 4.35, "B2GP-PLYP-D3(BJ)": 4.37, "CCSD(T)": 4.36}, {"member": "e⁻ + FeF3 → FeF2⁻ + F", "note": "ωB97M-V is 0.51 eV from CCSD(T) for this value, so the main value is unsure. In the reference determinant of CCSD(T), FeF2⁻ is a mixture of spins (⟨S²⟩ is 4.22, against 3.75 for a pure quartet), which makes CCSD(T) and B2GP-PLYP-D3(BJ) less sure.", "ωB97M-V": 1.87, "PBE0-D3(BJ)": 2.09, "r²SCAN-D4": 2.41, "B2GP-PLYP-D3(BJ)": 2.14, "CCSD(T)": 2.38}], "agreement": {"margin": 0.05, "all methods": {"on_each_member's_sign": {"agree": 3, "disagree": 0}, "on_each_pair's_order": {"agree": 3, "disagree": 0}}, "PBE0-D3(BJ) against ωB97M-V": {"on_each_member's_sign": {"agree": 3, "disagree": 0}, "on_each_pair's_order": {"agree": 3, "disagree": 0}, "mean_difference": 0.123, "mean_absolute_difference_as_percent_of_the_mean_size": 3.5, "mean_absolute_difference_in_changes_between_members_as_percent_of_their_mean_size": 8.8}, "r²SCAN-D4 against ωB97M-V": {"on_each_member's_sign": {"agree": 3, "disagree": 0}, "on_each_pair's_order": {"agree": 3, "disagree": 0}, "mean_difference": 0.273, "mean_absolute_difference_as_percent_of_the_mean_size": 7.8, "mean_absolute_difference_in_changes_between_members_as_percent_of_their_mean_size": 18.7}, "B2GP-PLYP-D3(BJ) against ωB97M-V": {"on_each_member's_sign": {"agree": 3, "disagree": 0}, "on_each_pair's_order": {"agree": 3, "disagree": 0}, "mean_difference": 0.17, "mean_absolute_difference_as_percent_of_the_mean_size": 4.8, "mean_absolute_difference_in_changes_between_members_as_percent_of_their_mean_size": 7.2}, "CCSD(T) against ωB97M-V": {"on_each_member's_sign": {"agree": 3, "disagree": 0}, "on_each_pair's_order": {"agree": 3, "disagree": 0}, "mean_difference": 0.33, "mean_absolute_difference_as_percent_of_the_mean_size": 9.4, "mean_absolute_difference_in_changes_between_members_as_percent_of_their_mean_size": 17.1}}}]}